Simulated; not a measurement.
{"formula": "Li6Mn5Fe(BO3)6", "space_group": "Pm", "property": "relaxed structure and formation energy", "method": {"name": "r²SCAN+U (U = 1.7 eV on Mn and 2.5 eV on Fe)", "program": "dft", "known_error": "On oxides and halides with a U in our tests, it missed measured formation enthalpies by 0.03 eV per atom and volumes by 1% on average. Its competing phases and elements may have used any of our builds. Put on one zero, their energies agreed within 0.13 meV per atom in nine of ten, but about one magnetic run in fifty ended in another state."}, "notes": ["A learned potential took the relaxation's first steps, and DFT finished it. No distortion of lower symmetry was looked for, except any that an order of spins or orbitals brings, so the crystal may be unstable against one.", "The hull is built from a list of measured and predicted phases of these elements, in the same method. Most of those were relaxed by a learned potential and then loosely by DFT, which in a few left the potential's cell as it was.", "The energies of the metals with a U, and of O₂, F₂ and Cl₂, each have a shift that is fitted to measured formation enthalpies.", "A label such as Li1 counts that element's sites, in the structure's order.", "In our tests on oxides, the gap in r²SCAN with a U missed measured ones by 0.5 eV on average, and was about as often too wide as too narrow.", "r²SCAN+U can choose the wrong magnetic order, or give one to a crystal that really has none."], "caution": "Some of these results are doubtful; see the notes after them.", "values": {"formation_energy_eV_per_atom": -2.402, "energy_above_hull_meV_per_atom": 2, "band_gap_eV": 2.82, "density_g_per_cm3": 3.34, "volume_Å3_per_atom": 10.01, "magnetic_order": "antiferromagnetic", "kind_of_order_is_decided_in_this_method": true, "net_moment_μB_per_formula_unit": 0.0, "dimensions_of_bonding": 3, "is_polar": true, "nearest_neighbours_Å": {"B–O": 1.38, "Li–O": 1.93, "Mn–O": 2.06, "Fe–O": 2.09}, "neighbours": {"Li1, Li2 and Li3": "4 O at 1.93 to 1.98 Å [LiO₄ tetrahedron, angles 101 to 115°]", "Mn1, Mn2, Mn3, Mn4 and Mn5": "5 O at 2.06 to 2.17 Å [MnO₅ square pyramid]", "Fe": "5 O (1 at 2.09, 2 at 2.10 and 2 at 2.13 Å) [FeO₅ square pyramid]", "B1, B2, B3 and B4": "3 O at 1.38 to 1.39 Å", "O1, O2, O3, O4 and O6": "1 B at 1.38 to 1.39 Å, 2 Li at 1.95 to 1.98 Å and 1 Mn at 2.06 to 2.08 Å", "O5": "1 B at 1.38 Å, 2 Li at 1.97 Å and 1 Fe at 2.09 Å", "O7, O8, O9 and O11": "1 B at 1.38 Å, 1 Li at 1.93 to 1.97 Å and 2 Mn at 2.15 to 2.17 Å", "O10 and O12": "1 B at 1.38 Å, 1 Li at 1.93 to 1.97 Å, 1 Fe at 2.10 to 2.13 Å and 1 Mn at 2.16 Å"}, "shortest_distances_of_other_pairs_Å": {"Li–Mn": 3.08, "Li–Li": 3.09, "Mn–Mn": 3.13, "Mn–Fe": 3.13, "Li–Fe": 3.13}, "lowest_mixture_of_other_formulas": [{"formula": "LiMnBO3", "space_group": "P-6", "share_of_atoms": 0.778, "formation_energy_eV_per_atom": -2.437, "structure_is_from": "the Materials Project"}, {"formula": "LiBO2", "space_group": "I-42d", "share_of_atoms": 0.148, "formation_energy_eV_per_atom": -2.636, "structure_is_from": "the Materials Project"}, {"formula": "MnFe2O4", "space_group": "Fd-3m", "share_of_atoms": 0.065, "formation_energy_eV_per_atom": -1.826}, {"formula": "Fe", "share_of_atoms": 0.009}], "energy_above_that_mixture_meV_per_atom": 2}, "structure": {"cell": {"a": 8.134, "b": 6.262, "c": 8.162, "beta": 119.93}, "sites": [["Li", "2c", 0, 0.2516, 0], ["Li", "2c", 0.2663, 0.2533, 0.6853], ["Li", "2c", 0.5827, 0.251, 0.2666], ["Mn", "1a", 0.2953, 0, 0.3551], ["Mn", "1a", 0.6431, 0, 0.9731], ["Mn", "1a", 0.9158, 0, 0.6264], ["Mn", "1b", 0.2953, 0.5, 0.3565], ["Mn", "1b", 0.6438, 0.5, 0.9736], ["Fe", "1b", 0.9016, 0.5, 0.6154], ["B", "1a", 0.2847, 0, 0.9852], ["B", "1b", 0.2784, 0.5, 0.9823], ["B", "2c", 0.6188, 0.251, 0.6511], ["B", "2c", 0.9512, 0.251, 0.3194], ["O", "1a", 0.1668, 0, 0.062], ["O", "1a", 0.2086, 0, 0.7913], ["O", "1a", 0.4795, 0, 0.1028], ["O", "1b", 0.1663, 0.5, 0.0654], ["O", "1b", 0.1966, 0.5, 0.7878], ["O", "1b", 0.4744, 0.5, 0.0964], ["O", "2c", 0.1461, 0.2495, 0.409], ["O", "2c", 0.5077, 0.2507, 0.4567], ["O", "2c", 0.5351, 0.2504, 0.7623], ["O", "2c", 0.8144, 0.2518, 0.7342], ["O", "2c", 0.8455, 0.25, 0.1249], ["O", "2c", 0.861, 0.2523, 0.4246]], "relaxed_in": "r²SCAN+U (U = 1.7 eV on Mn and 2.5 eV on Fe)", "before_relaxation": {"source": "a calculated one from the Materials Project", "space_group": "Pm", "cell": {"a": 8.266, "b": 6.365, "c": 8.278, "beta": 119.92}, "sites": [["Li", "2c", 0, 0.2504, 0], ["Li", "2c", 0.2669, 0.2498, 0.6818], ["Li", "2c", 0.5859, 0.2504, 0.2674], ["Mn", "1a", 0.2966, 0, 0.3547], ["Mn", "1a", 0.6441, 0, 0.9715], ["Mn", "1a", 0.9132, 0, 0.6243], ["Mn", "1b", 0.2967, 0.5, 0.3559], ["Mn", "1b", 0.6453, 0.5, 0.9716], ["Fe", "1b", 0.9181, 0.5, 0.6239], ["B", "1a", 0.2849, 0, 0.9837], ["B", "1b", 0.2822, 0.5, 0.9834], ["B", "2c", 0.6192, 0.2513, 0.6499], ["B", "2c", 0.9512, 0.2518, 0.3176], ["O", "1a", 0.1692, 0, 0.0615], ["O", "1a", 0.2072, 0, 0.7904], ["O", "1a", 0.4785, 0, 0.0993], ["O", "1b", 0.1688, 0.5, 0.0635], ["O", "1b", 0.2006, 0.5, 0.7889], ["O", "1b", 0.4757, 0.5, 0.0953], ["O", "2c", 0.1446, 0.2499, 0.4034], ["O", "2c", 0.507, 0.2505, 0.4565], ["O", "2c", 0.5365, 0.2503, 0.7614], ["O", "2c", 0.8126, 0.2525, 0.7313], ["O", "2c", 0.8439, 0.2501, 0.1243], ["O", "2c", 0.8652, 0.2541, 0.4253]]}}, "notes_on_the_results": {"notes": ["Through its 4 O, each Li shares corners with 2 Li (Li–O–Li 103 to 107°), 5 Mn, 1 Fe and 4 B. Through their 5 O, Mn1, Mn2, Mn4 and Mn5 each share edges with 2 Mn, and corners with 6 Li and 5 B. Through its 5 O, Mn3 shares edges with 2 Fe, and corners with 6 Li and 5 B. Through its 5 O, Fe shares edges with 2 Mn, and corners with 6 Li and 5 B. Through its 3 O, B1 shares corners with 6 Li and 3 Mn. Through its 3 O, B2 shares corners with 6 Li, 2 Mn and 1 Fe. Through their 3 O, B3 and B4 each share corners with 3 Li, 5 Mn and 1 Fe.", "The formation energy is relative to bcc Li, Mn's fitted energy, Fe's fitted energy, α-rhombohedral B and O₂'s fitted energy.", "Another structure of this formula, one from the Materials Project in space group Cm, is level with the crystal, and has nearly the same volume.", "The lowest calculated mixture of competing phases rests on the fitted energy of Fe, with which that metal's compounds are usually off by 0.1 eV for each of its atoms, and seldom by over 0.3. Alloys and other metal-rich compounds of Fe are left out in r²SCAN+U, and one of them might lower the mixture.", "Occupations of the d shells' natural orbitals, out of 1 for each spin, with U = 2.5 eV on Fe and 1.7 eV on Mn: Mn1, majority 1.00 × 3, 0.99 × 2 and minority 0.09, 0.07, 0.04, 0.03, 0.02; Mn2, majority 1.00 × 3, 0.99 × 2 and minority 0.09, 0.07, 0.04, 0.03, 0.02; Mn3, majority 1.00 × 3, 0.99 × 2 and minority 0.09, 0.07, 0.04, 0.03, 0.02; Mn4, majority 1.00 × 3, 0.99 × 2 and minority 0.09, 0.08, 0.04, 0.03 × 2. Other sites are left out.", "The electrons with a U may settle in several states, and this is the lowest that a search found in this cell.", "Whether the band gap is direct is left open, since the calculated cell, of 72 atoms, is nearly 4 copies of a smaller one, whose bands it folds together."]}, "run_times": {"relaxation_and_ground_state": ["The learned potential PET-OMat, first guess at the structure, which DFT may not use (36 atoms): 11 s on 4 vCPUs (AMD EPYC).", "r²SCAN+U single point, 60 runs (spin-polarised): from 16 s (36 atoms, 36 k-points, light settings) to 3.3 min (36 atoms, 144 k-points) on 16 vCPUs (Intel Xeon), summing to 44 min.", "r²SCAN+U search for the lowest filling of the orbitals (36 atoms, 9 k-points, spin-polarised, light settings): 25 min on 4 vCPUs (Intel Xeon).", "r²SCAN+U search for the lowest filling of the orbitals (72 atoms, 4 k-points, spin-polarised, light settings): 54 s on 16 vCPUs (Intel Xeon).", "r²SCAN+U relaxation, 4 runs (spin-polarised): from 52 s (36 atoms, 36 k-points, 5 steps) to 5.4 min (72 atoms, 72 k-points, 4 steps) on 16 vCPUs (Intel Xeon), summing to 12 min.", "r²SCAN+U single point with band energies, 2 runs (72 atoms, 72 k-points, spin-polarised): 4.1 min (bands at 10 k-points) and 5.8 min (bands at 43 k-points) on 16 vCPUs (Intel Xeon).", "Together these used 20 vCPU-hours."]}}